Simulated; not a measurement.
{"compound": "CH8BN", "formula": "CH8BN", "g_per_mol": 44.9, "smiles": "[BH3-][NH2+]C", "crystal": "The start is a measured structure (at 150 K, Simon Aldridge et al., 2009, doi:10.1021/ja807545p; COD 4103909). As it's used here, it's in Pnma and is made of molecules, with 4 CH8BN in a primitive cell.", "method": "Plane-wave PAW DFT in VASP 6.6.1, at 520 eV, without spin–orbit coupling. rev-vdW-DF2 relaxed the crystal, with its cell and in its starting symmetry unless a mode at Γ proved clearly unstable, and the free molecule. r²SCAN-D4, r²SCAN+rVV10 and, in all but the dearest crystals, PBE0-D4 are single points on those structures. The compound is taken to stay this crystal and to evaporate whole: melting, other crystal forms, the loss of a ligand and decomposition weren't calculated, so a value doesn't show that it can be sublimed. Each molecule is in a cube that keeps it over 9 Å from its images, with a dipole correction. The crystal's k-mesh is 3×3×2 for its energies, in a primitive cell of 4.9×6.4×10.9 Å. PBE0's exact exchange is cut off at 7 Å in both phases. No larger or smaller molecule was tried in the vapour. Every method shares rev-vdW-DF2's harmonic vibrations. The crystal has no thermal expansion or disorder, which overstates the entropy of sublimation and the pressure. The gas is ideal, with one conformer and any mirror image. Above its melting point the real pressure is the liquid's, which is lower. The vibrations come from finite differences, of 0.015 Å in the gas and 0.015 Å in the crystal, in a cell of 176 atoms at one k-point, with Phonopy and no dipole–dipole correction. Imaginary modes count as real, and none as under 8 cm⁻¹. By our own approximation, each group that can turn has a weak further spring, so that its entropy tends to a free rotor's and doesn't grow without limit.", "known_errors": ["In a check against measurements, rev-vdW-DF2 met our marks for enthalpies and temperatures, but missed our mark for changes between like compounds. They're mostly halides, carbonyls, cyclopentadienyls and β-diketonates, with no amide or alkoxide. Some vibrations, single points and gases' shapes were redone after its first scores.", "On 69 measured crystals the enthalpy's mean error was 13% in rev-vdW-DF2, 13% in r²SCAN-D4, 19% in r²SCAN+rVV10 and 11% in PBE0-D4, with biases of +8%, +3%, +17% and +3%. Part of that is the measurements', as two of one compound differ by 13% on average, in the 39 that have several. In rev-vdW-DF2 the change between 92 like pairs was off by 14 kJ/mol (81% of its mean size), with the right sign in 40 of the 53 changes of 10 kJ/mol or more.", "On 29, the kelvins at which a measured pressure is reached were off by 8%, 12%, 8% and 12%, in that order of methods, and the pressures by a mean 1.0, 1.6, 1.0 and 1.7 powers of ten. For the 16 metal-organics, hypothetical packings included, log10 of the calculated pressure over the measured one averaged +1.2, +1.9, +0.1 and +2.4, and 9 M(acac)3's entropies of sublimation were 12 to 20% too high, which r²SCAN+rVV10's high enthalpies offset.", "Hypothetical packings were off by 24% in 25 enthalpies and 15% in 6 temperatures, in rev-vdW-DF2. The worst temperature, ZrBr4's, was off by -44%.", "A second DFT program, our DFT code, repeated 44 early crystals' static energies on the same structures. It differed by a mean 1.5% in r²SCAN+rVV10, but was always lower in rev-vdW-DF2: by 4 to 7% for compounds with carbon, and by up to 18% for halides.", "In small crystals, 680 eV (six tested) or finer grids (five) moved the static energies by 0.6% at most. Another 3 Å on the least vacuum and the mesh's least repeat (eleven) moved them by up to 0.3%, or 2% in SbI3. A larger cell for the vibrations moved six crystals' entropies by up to 1.6%, and their lowest optical modes by up to 7%, but in 39 whose first cell had forces of over 0.04 eV/Å it moved the entropy by up to 6%, and in 17 of those a low mode by 10 to 58%. ", "For a random 30 early molecules of over 35 atoms, a longer search of the gas's shapes, from another seed, gained at most 0.6 kJ/mol (0.3% of the static energy). "], "spin": {"net_unpaired_electrons": "0", "about": "No other spin of the crystal's own molecule was calculated."}, "sublimation": [{"change": "CH8BN, crystal → CH8BN, gas", "static_energy_kJ_per_mol": {"rev-vdW-DF2": 93.2, "r²SCAN-D4": 88.2, "r²SCAN+rVV10": 92.8, "PBE0-D4": 87.3, "range": "5.9 kJ/mol, 7% of their mean size"}, "enthalpy_at_298_K_kJ_per_mol": {"rev-vdW-DF2": 87.8, "r²SCAN-D4": 82.7, "r²SCAN+rVV10": 87.3, "PBE0-D4": 81.9, "range": "5.9 kJ/mol, 7% of their mean size"}, "entropy_at_298_K_and_1_bar_J_per_mol_K": 176, "zero_point_change_kJ_per_mol": -5.3}], "vapour_pressure_over_the_crystal": {"°C": [25, 50, 100, 150], "log10_Pa": {"rev-vdW-DF2": [0.0], "r²SCAN-D4": [-0.3, 0.8, 2.6, 3.9], "r²SCAN+rVV10": [-1.1, 0.1, 3.4], "PBE0-D4": [-0.2, 1.0, 2.7, 4.0]}, "K_at_which_it_is_133_Pa_(1_Torr)": {"rev-vdW-DF2": 381, "r²SCAN-D4": 359, "r²SCAN+rVV10": 379, "PBE0-D4": 355, "range": "26 K, 7% of their mean size"}}, "parts_of_the_first_static_energy_kJ_per_mol": {"parting_the_rigid_molecules_in_rev-vdW-DF2": 96.2, "their_relaxing_in_the_gas_in_rev-vdW-DF2": -3.0, "the_D4_term_of_r²SCAN-D4": 18.7, "the_D4_term_of_PBE0-D4": 33.3}, "in_rev-vdW-DF2": {"mean_bonds_Å": {"measured": {"B–N": 1.594}, "relaxed_crystal": {"B–N": 1.596}, "gas": {"B–N": 1.634}}, "crystal": {"density_g_per_cm3": 0.866, "short_contacts_between_molecules_Å": {"B···H": 2.51, "H···H": 1.87, "N···B": 3.42}, "lowest_optical_modes_at_Γ_cm-1": "59 63 64 77 83 84 94 97 103 105 105 141", "space_group": "Pnma", "hall_symbol": "-P 2ac 2n", "cell_Å_and_degrees": [10.918, 6.425, 4.907, 90.0, 90.0, 90.0], "fractional_sites": "N 0.0748 0.2500 0.8735; C 0.2099 0.2500 0.8386; B 0.0299 0.2500 0.1831; H 0.0722 0.4056 0.2936; H 0.9176 0.2500 0.1842; H 0.2478 0.1110 0.9376; H 0.2341 0.2500 0.6211; H 0.0388 0.3785 0.7748"}, "gas": {"CH8BN": {"search": "The learned potential OrbMol-v2 relaxed 16 shaken starts, with any groups turned, and no other isomer tried. DFT relaxed the shape that it has in the crystal's start, and the potential's lowest. They ended within 0.3 kJ/mol.", "dipole_D": 5.29, "symmetry_within_0.3_Å": {"symmetry_number": 1}, "lowest_modes_cm-1": "177 243 320 635 672 860 912 1002 1088 1101 1144 1144", "structure_Å": "N 0.521 0.121 -0.092; C 0.103 -0.898 0.904; B -0.720 0.837 -0.877; H -1.387 1.371 -0.006; H -1.307 -0.069 -1.446; H -0.203 1.632 -1.643; H -0.479 -1.665 0.379; H -0.548 -0.408 1.636; H 0.967 -1.354 1.407; H 1.075 0.849 0.371; H 1.140 -0.310 -0.787"}}}, "run_times": ["r²SCAN single point on a molecule, to choose its spin, in VASP (11 atoms): 31 s on 16 vCPUs (AMD EPYC).", "rev-vdW-DF2 relaxation of a crystal and its cell in VASP (44 atoms): 89 s on 16 vCPUs (AMD EPYC).", "rev-vdW-DF2 force constants of a crystal by finite differences in VASP (176 atoms): 1,873 s on 16 vCPUs (Intel Xeon).", "phonons and free energies from the force constants, in Phonopy (44 atoms): 3 s on 4 vCPUs (AMD EPYC).", "single points on a crystal, up to r²SCAN+rVV10, in VASP (44 atoms): 97 s on 16 vCPUs (AMD EPYC).", "single points on a crystal, up to PBE0, in VASP (44 atoms): 354 s on 16 vCPUs (AMD EPYC).", "rev-vdW-DF2 single point on a molecule in its crystal's shape, in VASP (11 atoms): 37 s on 16 vCPUs (AMD EPYC).", "a search of a molecule's shapes, with the learned potential OrbMol-v2 (11 atoms): 16 s on 8 vCPUs (AMD EPYC).", "rev-vdW-DF2 relaxation of a molecule in VASP, 2 runs (11 atoms): 169 s each on 16 vCPUs (AMD EPYC).", "rev-vdW-DF2 force constants of a molecule by finite differences in VASP (11 atoms): 1,143 s on 16 vCPUs (AMD EPYC).", "single points on a molecule, up to r²SCAN+rVV10, in VASP (11 atoms): 102 s on 16 vCPUs (AMD EPYC).", "single points on a molecule, up to PBE0, in VASP (11 atoms): 60 s on 16 vCPUs (AMD EPYC)."]}